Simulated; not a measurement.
{"formula": "Sn5Te6", "space_group": "C2/m", "property": "optical response and colour of a metal", "method": {"name": "r²SCAN+rVV10", "program": "dft", "known_error": "In our tests on 21 metals, its reflectance near 633 nm missed the measured one by 4 percentage points in the median, but by 19 to 28 in copper, TiN and AuAl₂, and in an earlier test by 38 in VN."}, "notes": ["The spectrum is that of independent particles, without local fields or spin–orbit coupling. The free electrons' damping isn't calculated, but taken as 0.1 eV. The transitions between bands are smeared by 0.1 eV, and their lifetimes, which would smooth peaks and dips, are left out.", "A reflectance is a flat surface's at normal incidence, and the colour is that of its mirror reflection in daylight. They and ε are means over polarisations. The film is free-standing and has that mean ε, and the sunlight is AM1.5G. The sphere is far smaller than the wavelength, and a value for a range is a mean over photon energy. The dip is the lowest clear local minimum from 390 to 750 nm, and its place is only rough.", "The lowest plasmon is taken as the first energy at which ε₁ rises through zero with an ε₂ under 2, or under 5 if that zero is sharp. The strongest peak of energy loss can lie far higher. Over 8 eV ε₁ often grazes zero, so the plasmon can be many eV wide, and another zero could have counted. Its energy hasn't been tested against measurement."], "values": {"unscreened_plasma_energy_of_free_electrons_eV": 2.83, "least_unscreened_plasma_energy_over_polarisations_eV": 2.7, "polarisation_of_plasmon_and_onset": "none, as they are those of the mean ε", "lowest_plasmon_eV": 15.34, "interband_onset_eV": null, "reflectance_percent": {"450 nm": 60, "550 nm": 60, "633 nm": 65, "650 nm": 65}, "permittivity_at_633_nm": {"ε1": -2.7, "ε2": 38}, "dip_in_reflectance": {"wavelength_nm": 510, "reflectance_percent": 55}, "interband_ε2": {"0.5 eV": 60, "0.75 eV": 17, "1 eV": 6.8, "1.25 eV": 8.9, "1.5 eV": 36, "2 eV": 36, "3 eV": 20, "5 eV": 3.7}, "plasmonic_quality_−ε1/ε2_at_633_nm": 0.07, "colour_CIELAB": {"L*": 82, "a*": 6, "b*": 1, "C*": 6}, "sunlight_absorbed_by_an_opaque_piece_percent": 42, "daylight_through_a_10_nm_film_percent": 17, "width_of_hyperbolic_range_eV": 0.0, "absorption_of_a_small_sphere_in_water_um2_per_um3": {"400 to 700 nm": 11, "700 to 1350 nm": 2.8}, "mean_interband_ε2_from_800_to_2500_nm": 19}, "structure": {"cell": {"a": 7.529, "b": 13.087, "c": 7.614, "beta": 109.47}, "sites": [["Sn", "2a", 0, 0, 0], ["Sn", "4g", 0, 0.3253, 0], ["Sn", "4h", 0, 0.1609, 0.5], ["Te", "4i", 0.2528, 0, 0.7511], ["Te", "8j", 0.2454, 0.3352, 0.7455]], "relaxed_in": "r²SCAN+rVV10", "starting_structure": "a calculated one from the Alexandria database"}, "ground_state": {"method": "r²SCAN+rVV10", "program": "dft", "energy_above_hull_meV_per_atom": 14, "magnetic_order": "none"}, "notes_on_the_results": {"notes": ["The free electrons' plasma energy is 2.83 eV (2.9 at 51° from c, 2.9 along b and 2.7 at 31° from a). The mean ε₁ first rises through zero at 0.92 eV, but with an ε₂ of 9.6 that is too damped to count as a plasmon. The lowest zero that is sharp, or has little loss, is the plasmon at 15.34 eV.", "Up to 8 eV, the mean ε₂ of the transitions between bands has local peaks of 46 at 1.7 eV and 5.4 at 6.8 eV. It is already over 1 at 0.3 eV, the lowest energy that is looked at, so no onset is given. A clear window, in which it stays under 1 just above the plasmon, is looked for only where the plasmon lies under 5 eV.", "At 633 nm, by axis, ε is −9.6 + 30i at 35° from a, 0.26 + 44i at 55° from c and 1.4 + 41i along b.", "Between 0.5 and 5 eV, a small sphere of it in water absorbs with its most prominent peak at 0.91 eV, where its cross-section for each volume is 11 μm² per μm³ and ε is −2.6 + 5.6i for the polarisation that absorbs most. By 5 eV that cross-section has risen further, to 144. The sphere's plasmon needs ε₁ near −3.5 and a small ε₂.", "From 1.69 eV to 1.97 eV, ε₁ is negative for one polarisation and positive for another, and that is the widest of several such stretches. But to count as hyperbolic it has to be larger in size than ε₂ in both, and no such range is 0.05 eV wide. Within that stretch it comes nearest at 1.84 eV, where ε is −9.5 + 38i at 27° from c and 12 + 45i at 47° from a."]}, "run_times": {"this_property": ["r²SCAN+rVV10 single point with independent-particle optics (11 atoms, 192 k-points, 95 empty bands): 59 min on 16 vCPUs (AMD EPYC)."]}}